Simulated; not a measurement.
{"formula": "Ba2Mg4In3Al", "space_group": "P-4m2", "property": "relaxed structure and formation energy", "method": {"name": "r²SCAN", "program": "dft", "known_error": "On alloys and other crystals with few anions or none in our tests, it missed measured formation enthalpies by 0.05 eV per atom and volumes by 1.5% on average. Its competing phases and elements may have used any of our builds. Put on one zero, their energies agreed within 0.13 meV per atom in nine of ten, but about one magnetic run in fifty ended in another state."}, "notes": ["A learned potential took the relaxation's first steps, and DFT finished it. No distortion of lower symmetry was looked for, except any that an order of spins or orbitals brings, so the crystal may be unstable against one.", "The hull is built from a list of measured and predicted phases of these elements, in the same method. Most of those were relaxed by a learned potential and then loosely by DFT, which in a few left the potential's cell as it was.", "The states at the Fermi level are averaged over about 0.1 eV.", "A label such as Mg1 counts that element's sites, in the structure's order.", "Our list of phases has no other structure of this formula, so none was compared."], "structure": {"cell": {"a": 4.872, "c": 12.342}, "sites": [["Ba", "2g", 0, 0.5, 0.2543], ["Mg", "1a", 0, 0, 0], ["Mg", "1b", 0.5, 0.5, 0], ["Mg", "2g", 0, 0.5, 0.6296], ["In", "1c", 0.5, 0.5, 0.5], ["In", "2g", 0, 0.5, 0.8647], ["Al", "1d", 0, 0, 0.5]], "relaxed_in": "r²SCAN", "before_relaxation": {"source": "a calculated one from the Alexandria database", "space_group": "P-4m2", "cell": {"a": 4.927, "c": 12.201}, "sites": [["Ba", "2g", 0, 0.5, 0.255], ["Mg", "1a", 0, 0, 0], ["Mg", "1b", 0.5, 0.5, 0], ["Mg", "2g", 0, 0.5, 0.6288], ["In", "1c", 0.5, 0.5, 0.5], ["In", "2g", 0, 0.5, 0.8658], ["Al", "1d", 0, 0, 0.5]]}}, "values": {"formation_energy_eV_per_atom": -0.308, "energy_above_hull_meV_per_atom": 58, "cohesive_energy_eV_per_atom": 2.48, "band_gap_eV": 0.0, "states_at_fermi_level_per_eV_per_atom": 0.54, "unenhanced_sommerfeld_coefficient_mJ_per_K2_per_mol_of_atoms": 1.27, "density_g_per_cm3": 4.21, "volume_Å3_per_atom": 29.3, "magnetic_order": "none", "dimensions_of_bonding": 3, "is_polar": false, "nearest_neighbours_Å": {"Mg–In": 2.9, "Mg–Al": 2.91, "Ba–Mg": 3.73}, "neighbours": {"Ba": "8 Mg (4 at 3.73 and 4 at 3.97 Å), 6 In (4 at 3.75 and 2 at 3.89 Å) and 2 Al at 3.89 Å", "Mg1 and Mg2": "4 In at 2.95 Å, 4 Mg at 3.45 Å and 4 Ba at 3.97 Å [distorted cuboctahedron]", "Mg3": "3 In (1 at 2.90 and 2 at 2.91 Å), 2 Al at 2.91 Å and 4 Ba at 3.73 Å", "In1": "4 Mg at 2.91 Å, 4 Al at 3.45 Å and 4 Ba at 3.89 Å [distorted cuboctahedron]", "In2": "5 Mg (1 at 2.90 and 4 at 2.95 Å) and 4 Ba at 3.75 Å", "Al": "4 Mg at 2.91 Å, 4 In at 3.45 Å and 4 Ba at 3.89 Å [distorted cuboctahedron]"}, "lowest_mixture_of_other_formulas": [{"formula": "BaMg2In2", "space_group": "I4/mmm", "share_of_atoms": 0.684, "formation_energy_eV_per_atom": -0.421, "structure_is_from": "the Materials Project"}, {"formula": "BaAl4", "space_group": "I4/mmm", "share_of_atoms": 0.125, "formation_energy_eV_per_atom": -0.28, "structure_is_from": "the Materials Project"}, {"formula": "Ba2Mg17", "space_group": "R-3m", "share_of_atoms": 0.112, "formation_energy_eV_per_atom": -0.068, "structure_is_from": "the Materials Project"}, {"formula": "BaMgIn", "space_group": "P4/nmm", "share_of_atoms": 0.079, "formation_energy_eV_per_atom": -0.439, "structure_is_from": "Alexandria"}], "energy_above_that_mixture_meV_per_atom": 58}, "notes_on_the_results": {"notes": ["The formation energy is relative to bcc Ba, hcp Mg, tetragonal In and fcc Al.", "No moments survive from a start with parallel spins."]}, "run_times": {"relaxation_and_ground_state": ["The learned potential PET-MAD, first guess at the structure, which DFT may not use (10 atoms): 11 s on 4 vCPUs (Intel Xeon).", "r²SCAN single point, 4 runs (10 atoms): from 10 s (128 k-points, light settings) to 33 s (32 k-points, spin-polarised) on 4 vCPUs, summing to 81 s.", "r²SCAN relaxation, 2 runs (10 atoms): 14 s (128 k-points, 7 steps) and 15 s (300 k-points, 6 steps) on 16 vCPUs (AMD EPYC).", "r²SCAN single point with band energies (10 atoms, 144 k-points, bands at 102 k-points): 14 s on 16 vCPUs (AMD EPYC).", "Together these used 18 vCPU-minutes."]}}